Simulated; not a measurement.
{"formula": "BiSbTe3", "space_group": "P2/m", "property": "point defect", "of": {"defect": "Ti on Bi's site"}, "method": {"name": "HSE06 supercell at one k-point, with the atoms relaxed from where r²SCAN+rVV10 left them after a search in PBEsol, and corrected for its size, with r²SCAN+rVV10's changes of energy in a larger supercell of 100 atoms", "program": "VASP 6.6.1, with our DFT code for the band gap and the permittivities, and pydefect 0.10.1 for the correction", "known_error": "Twelve levels of V to Ni in five semiconductors, none an oxide or halide, lay 0.2 eV too near the valence band on average and up to 0.75; those tests had no larger supercell and no relaxation in the hybrid. This method failed a later check on impurities in Ge, which was that check's only host with a gap under 1 eV. It missed 9 of 19 measured levels, and we allowed at most a fifth. With each missed one put at a band edge, it was off by 31% of the gap on average, and a guess of mid-gap by 24%. That leaves out 11 more, which it hadn't settled or hadn't been run for. This method failed a later check on 3d metals on a host atom's site, though it would have passed without the cases in Ge. It missed 10 of 29 measured levels, and we allowed at most a fifth. With each missed one put at a band edge, it was off by 22% of the gap on average, and a guess of mid-gap by 22%. That leaves out 16 more, which it hadn't settled or hadn't been run for. Of the 14 in hosts other than Ge it missed 1, and was off by 9%, against that guess's 22%."}, "notes": ["Where Ti has a partly filled d or f shell, its levels are less sure, since its starting structures and spins come from semilocal functionals, and a hybrid too can misplace such a shell.", "Only the nearest neighbours are listed, so longer bonds may be left out.", "The remaining notes are on the crystal's structure and ground state.", "The ground state's two gaps alone don't show whether spin–orbit coupling has inverted the bands.", "Without spin–orbit coupling, the gap in r²SCAN+rVV10 of a compound of Pb, Bi or Po can be far wider than the real one, as it is in PbTe and Bi₂Te₃.", "With spin–orbit coupling a gap in r²SCAN+rVV10 is usually too narrow, unless the bands are inverted, so it needn't be nearer the real one than the gap without."], "caution": "Some of these results are doubtful; see the notes after them.", "values": {"host_band_gap_eV": 0.64, "stable_charges": [1, 0], "transition_levels": [{"charges": "+1/0", "above_valence_band_eV": 0.06, "below_conduction_band_eV": 0.58}]}, "structure": {"cell": {"a": 7.521, "b": 4.338, "c": 10.715, "beta": 103.49}, "sites": [["Bi", "2m", 0.3964, 0, 0.1946], ["Sb", "2n", 0.1015, 0.5, 0.8087], ["Te", "1a", 0, 0, 0], ["Te", "1e", 0.5, 0.5, 0], ["Te", "2m", 0.207, 0, 0.6467], ["Te", "2n", 0.2762, 0.5, 0.3593]], "relaxed_in": "r²SCAN+rVV10", "starting_structure": "an ordered model of a disordered alloy, made by putting other elements into a structure from the Materials Project or the Crystallography Open Database and relaxing it with the learned potential PET-OMat"}, "ground_state": {"method": "r²SCAN+rVV10", "program": "our DFT code", "energy_above_hull_meV_per_atom": 0, "magnetic_order": "none"}, "notes_on_the_results": {"notes": ["Charges from +1 to −1 were calculated, in a supercell of 50 atoms whose images lie 11.5 Å apart. There, at one mean-value k-point, away from Γ, VASP relaxed 17 defect structures with PBEsol, and then, with r²SCAN+rVV10, the best at each charge that the defect held. A relaxation stops, often at its first step in the second functional, once it is predicted to gain under 4 meV more in the first or 8 meV in the second, and that gain is counted. One that runs out of steps may have up to 50 meV left. The size correction (after Kumagai and Oba) uses a static permittivity of 23 to 154 by axis, from our DFT code's perturbation theory with r²SCAN. That functional gives this crystal a direct gap of only 0.49 eV, so the permittivity is a rough one, from a coarse k-mesh that avoids the points of high symmetry.", "VASP then relaxed the perfect cell and four of the defect's structures in HSE06, on the same lattice but without dispersion forces. The perfect cell's atoms moved by up to 0.06 Å, which gained 0.09 eV, and the defect's structures were given the same moves beforehand. The valence-band top is the perfect cell's highest level, moved by r²SCAN's step from its k-point to the true top. The gap of 0.64 eV is HSE06's by our DFT code on r²SCAN's structure, plus the 0.01 eV by which relaxing widened it at the cell's k-point. These values leave out spin–orbit coupling, which narrows the ground state's gap by 0.37 eV.", "With r²SCAN+rVV10, VASP also relaxed the states that are stable or nearly so in a larger supercell, of 100 atoms whose images lie 15.1 Å apart, and corrected them likewise. That changed their energies by +0.17 eV at +1, +0.11 eV at 0 and +0.06 eV at −1. HSE06 wasn't run in that cell, and its energies at those charges are given the same changes.", "As the Fermi level rises through the gap, the defect's charge goes from +1 to 0. (+1/0) lies 0.06 eV above the valence-band top and 0.58 eV below the conduction-band bottom. No negative state was found to be stable in the gap (though −1 misses by under 0.01 eV).", "Counting from the valence-band top, the study from r²SCAN+rVV10's energies, in HSE06's gap of 0.63 eV on r²SCAN's structure, has (+1/0) at 0.30 eV.", "At a charge of +1, it has 6 Te at 2.79 to 2.83 Å, where Bi had 6 Te at 3.05 to 3.21 Å, and lies 0.3 Å off the site. At a charge of 0, with one unpaired electron and 84% of the atoms' spin on one Ti, it has 6 Te at 2.84 to 2.92 Å, where Bi had 6 Te at 3.05 to 3.21 Å.", "The defect's own relaxation in HSE06 gained 0.03 eV at +1, 0.02 eV at 0 and 0.09 eV at −1.", "The level (+1/0) lies so near the valence-band top that the charge +1 may not be stable.", "The functionals r²SCAN+rVV10, HSE06 and DD-RSH-CAM disagree on whether this defect can turn positive (a donor level): in r²SCAN+rVV10 and HSE06 it is stable at a charge of +1 and 0; in DD-RSH-CAM at 0. A level counts here however deep it is, and needn't dope the crystal. The one level that can be compared is (+1/0): r²SCAN+rVV10 and HSE06 put it 48% and 9% of the way up their gaps, and differ by 39% of the gap. These results aren't independent: each hybrid starts from r²SCAN+rVV10's structures and spins and tries no other charge, and r²SCAN+rVV10 takes HSE06's band edges."]}, "run_times": {"this_property": ["Our DFT code, r²SCAN single point, 2 runs (10 atoms): 9 s (30 k-points) and 19 s (120 k-points) on 4 vCPUs (AMD EPYC).", "Our DFT code, r²SCAN single point with band energies (10 atoms, 72 k-points, bands at 124 k-points): 15 s on 16 vCPUs (AMD EPYC).", "Our DFT code, r²SCAN single point with band energies, 3 runs (10 atoms): from 14 s (70 k-points, bands at 4 k-points) to 20 s (72 k-points, bands at 33 k-points) on 4 vCPUs (AMD EPYC), summing to 49 s.", "Our DFT code, HSE06 single point with band energies (10 atoms, 50 k-points, bands at 7 k-points): 4.8 min on 16 vCPUs (AMD EPYC).", "Our DFT code, r²SCAN DFPT permittivity and Born charges with their ground state (10 atoms, 30 k-points): 2.0 min on 16 vCPUs (AMD EPYC).", "Our DFT code, r²SCAN DFPT Γ-point phonons with their ground state (10 atoms, 30 k-points): 6.3 min on 16 vCPUs (AMD EPYC).", "pydefect, finite-size charge corrections, 29 runs: 2 to 5 s each on 4 vCPUs (AMD EPYC), summing to 83 s.", "Its runs, timed or not, include those on the perfect crystal, and the semilocal search for the defect's structures."]}}